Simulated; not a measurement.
{"formula": "Ba2LaMoO6", "space_group": "C2/m", "property": "electric field gradients and quadrupole couplings", "method": {"name": "r²SCAN+U (U = 2.7 eV on Mo)", "program": "dft", "known_error": "In our tests on 74 crystals, none a known magnet or with a U, 83 quadrupole couplings lay typically 10% from the measured ones, but small ones can be far off, and in four salts with nearly degenerate d orbitals Fe's Mössbauer splittings were mostly 1.6 to 3 times too large."}, "notes": ["The gradients are for atoms at rest. Vzz is the tensor's principal value of largest size. A coupling is the size of eQVzz/h, for the isotope's tabulated quadrupole moment Q (Stone, IAEA, INDC(NDS)-0833, 2021). A site's number counts its element's sites in the structure's order.", "The gradients are those of the magnetic state, whose order, uneven filling of the orbitals or slight distortion can give a site a gradient or an asymmetry that the structure's symmetry forbids. Where it makes a site's atoms differ, the largest is given. An NQR line leaves out the hyperfine field of that order, which would split it.", "The remaining notes are on the crystal's structure and ground state.", "The gap in r²SCAN+U may be too narrow, but a U on Mo or W can also open a gap in a crystal that is really a metal.", "r²SCAN+U can choose the wrong magnetic order, or give one to a crystal that really has none.", "A U can give moments to a compound with one d electron that really has none, as it does the metal SrVO₃, and VO₂, whose ions really pair.", "With a U, an order of the d orbitals can distort a crystal far more than it really does."], "caution": "The crystal's structure or ground state is in some doubt; see the notes after the results.", "structure": {"cell": {"a": 8.47, "b": 8.771, "c": 6.031, "beta": 134.56}, "sites": [["Ba", "4g", 0, 0.2525, 0], ["La", "2c", 0, 0, 0.5], ["Mo", "2d", 0, 0.5, 0.5], ["O", "4h", 0, 0.2688, 0.5], ["O", "4i", 0.2292, 0, 0.3986], ["O", "4i", 0.3213, 0, 0.0408]], "relaxed_in": "r²SCAN+U (U = 2.7 eV on Mo)", "starting_structure": "a guess, made by putting other elements into another crystal's structure, and relaxing or resizing it with learned potentials"}, "values": {"sites": {"Ba": {"Vzz_1e21_V_per_m2": -8.0, "asymmetry": 0.64, "isotope": "137Ba", "quadrupole_coupling_size_MHz": 45.7, "highest_NQR_line_MHz": 24.4}, "La": {"Vzz_1e21_V_per_m2": 5.83, "asymmetry": 0.01, "Vzz_axis": "towards a neighbouring O", "isotope": "139La", "quadrupole_coupling_size_MHz": 29.0, "highest_NQR_line_MHz": 6.22}, "Mo": {"Vzz_1e21_V_per_m2": 6.43, "asymmetry": 0.25, "isotope": "95Mo", "quadrupole_coupling_size_MHz": 3.42, "highest_NQR_line_MHz": 1.01}, "O1": {"Vzz_1e21_V_per_m2": -1.71, "asymmetry": 0.0, "isotope": "17O", "quadrupole_coupling_size_MHz": 1.06, "highest_NQR_line_MHz": 0.317}, "O2": {"Vzz_1e21_V_per_m2": -0.95, "asymmetry": 0.66, "isotope": "17O", "quadrupole_coupling_size_MHz": 0.589, "highest_NQR_line_MHz": 0.165}, "O3": {"Vzz_1e21_V_per_m2": 1.95, "asymmetry": 0.72, "isotope": "17O", "quadrupole_coupling_size_MHz": 1.21, "highest_NQR_line_MHz": 0.335}}}, "ground_state": {"method": "r²SCAN+U", "program": "dft", "energy_above_hull_meV_per_atom": 18, "magnetic_order": "antiferromagnetic"}, "notes_on_the_results": {"notes": ["The remaining notes are on the crystal's structure and ground state.", "The crystal's relaxation began in space group I4/m with 10 atoms in the primitive cell, and didn't keep that symmetry.", "The electrons with a U may settle in several states, and this is the lowest that a search found in this cell."]}, "run_times": {"this_property": ["r²SCAN+U single point with electric field gradients (20 atoms, 108 k-points, spin-polarised): 59 s on 16 vCPUs (Intel Xeon)."]}}